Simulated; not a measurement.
{"film": "amorphous In–Ga–Zn oxide (In:Ga:Zn = 4:2:3)", "defect": "one H in an oxygen vacancy", "method": "Plane-wave PAW DFT in VASP 6.6.1, with the potentials In_d, Ga_d_GW, Zn, O and H, at 450 eV, in a periodic amorphous cell of about 72 metal atoms, made self-consistent at the one k-point (¼, ¼, ¼). Each run begins with a rough one in PBEsol, which in a charged cell gives a BRMIX warning, as it starts from neutral atoms. Every run is a single point at a structure that r²SCAN relaxed in our DFT code, in a cell that a learned potential had quenched. A defect's structure is a minimum from a search about one site. It needn't be the lowest there, nor its charge the stable one. The cell has one defect for about 100 O, and a uniform background cancels any charge. Its O are matched to the perfect film's by the least movement, which also names any vacant site, and a distance from the defect is from the nearest of that site and its H. r²SCAN and LAK are meta-GGAs, and HSE06 is a screened hybrid. A quadrupole coupling, as NMR sees it, is C_Q = eQV_zz/h, where V_zz is the largest principal value in size of the electric field gradient at the nucleus, with the atoms at rest and no spin. η is that tensor's asymmetry, from 0 to 1, and near 1 the sign of C_Q means little. Q is 2.85783 for ²H, −25.58 for ¹⁷O, 772 for ¹¹⁵In, 107 for ⁷¹Ga and 122 for ⁶⁷Zn, in mb (Pyykkö, Mol. Phys. 116, 1328, 2018), the last good to 8%. The cores are frozen, so their polarisation is left out. The atoms described are any H, any hydroxyl's O, the nearest metal to any H on metal and, where electrons are trapped, the nearby metal or pair of metals whose spheres gain most s electrons in r²SCAN. Beside an H, those must also match the metals that hold the electrons in our DFT code. If that leaves no O or no metal, the most changed one is added, which is that within 4 Å whose 1s level the defect moves most, up or down. In, Ga and Zn count as bonded to O within 2.65, 2.35 and 2.5 Å, and to H within 2.45, 2.2 and 2.25, and H to O within 1.3.", "film's_making": "The film is modelled by 6 cubic, periodic and stoichiometric cells of 168 atoms, with no surface and no hydrogen of their own. A learned potential cooled each from a melt, at 10 K/ps from 1,900 to 700 K, at no pressure. 2 more of this film's cells were dropped for beginning to crystallise. r²SCAN relaxed the cells to zero pressure, though a cube keeps a shear stress of about 1 GPa, and aged them: it put a vacancy (neutral, and +2) or a proton at each O, or a hydride beside each metal atom, relaxed, undid that and relaxed again, and kept any form that was over 0.04 eV lower with no O–O or metal–metal bond. A wider search can still find lower ones. A sputtered or ALD film isn't made so, and its structure may differ.", "known_errors": "Against PySCF's r²SCAN with all electrons in 11 small molecules, the gradients at In, Ga and Zn were on average 10 to 12% too small with the usual potentials, and 2 to 4% with semicore ones, which free the next s and p shells. With either they were about 4% too small at O, and 3% too large at H. In four cells of amorphous InGaZnO₄, semicore potentials raised In's by 10%, Ga's by 9% and Zn's by 4%. No value here is corrected for that. In five defects' cells with the usual potentials, a cutoff of 600 eV or four k-points moved an element's in r²SCAN by under 1% on average. No larger cell was tried, and no second code has repeated a film.", "lab_check": "Against seven measured couplings of Zn, Ga and O in crystalline oxides and hydroxides, r²SCAN's median miss was 20%, which misses our bar of 15%, LAK's 20% and HSE06's 18%. r²SCAN's were 20 to 26% too small at three Ga, 43% at the one Zn, and up to 17% too large at three O. With semicore potentials, which we tried afterwards, its median miss was 18%. We found none at In or H, or in a film.", "series": "Quadrupole couplings: single H atoms in oxygen vacancies in amorphous In–Ga–Zn oxide (In:Ga:Zn = 4:2:3)", "cell": {"name": "cell 4, site 132", "atoms_with_no_defect": "In32 Ga16 Zn24 O96", "side_Å": 12.96, "film's_density_g/cm³": 6.04}, "charge": "−1", "hydrogen_is": "H on metal", "metals_about_the_vacant_site_in_the_perfect_film": "In3Zn", "atoms_within_4_Å_of_the_defect_or_described_below,_by_their_numbers_in_this_cell,_xyz_in_Å": "the vacant site: -3.03 0.81 1.52; H 167: 0.00 0.00 0.00; Zn 53: -0.54 0.79 -1.30; In 0: -1.48 1.24 2.49; In 6: 1.26 -1.58 0.35; In 4: -5.07 0.38 2.06; In 24: -2.27 -1.16 0.99; In 21: -3.73 1.74 -0.56; O 147: -2.96 3.07 0.78; O 100: 1.87 0.02 1.64; O 121: -0.48 -2.16 1.26; O 92: -2.67 -0.01 -0.88; Zn 63: 1.64 1.80 0.87; O 118: 1.54 1.78 -1.15; O 152: -0.36 -0.61 -2.62; O 156: -4.90 2.09 3.07; O 112: -4.46 -1.55 1.57; O 86: -0.14 2.49 1.41; Zn 48: -3.60 3.48 2.55; O 154: -5.71 1.27 0.07; O 119: -2.28 2.76 3.83; O 145: -2.31 -1.90 3.04; O 144: 2.89 -1.22 -0.98; O 109: -1.04 2.70 -1.77; O 91: 0.92 -3.36 -0.79; In 2: 3.28 0.74 -1.48; O 73: -5.05 -0.79 4.15; In 8: -2.34 -1.55 -2.42; O 146: -2.44 -2.77 -0.52; Ga 41: -4.03 -2.22 3.50; O 114: -0.23 0.15 4.00; In 23: -1.15 3.93 0.02; In 31: 1.61 -1.00 3.48; Zn 67: 1.09 -0.28 -3.84", "about_this_form": ["A wider search in r²SCAN has since found a lower form at this site and charge.", "In r²SCAN this form's highest filled level lies over the conduction edge or within 0.3 eV of it, so in a larger cell the band may take its electrons.", "Its H is bonded as at charge +1, and metals nearby trap the two further electrons. Except in Ga-rich films with no In, such forms nearly always lie over their site's form at +1 in HSE06, even with the Fermi level at the conduction edge."], "nuclei": [{"nucleus": "²H of atom 167", "is": "an H on metal", "neighbours_(and_how_many_O_each_metal_has)": "Zn at 1.61 Å (4 O), In at 2.05 Å (5 O); nearest O at 2.49 and 2.54 Å", "C_Q_MHz": {"r²SCAN": 0.064, "LAK": 0.066, "HSE06": 0.066}, "η": {"r²SCAN": 0.11, "LAK": 0.11, "HSE06": 0.12}}, {"nucleus": "¹⁷O of atom 121", "is": "the most changed O within 4 Å", "neighbours_(and_how_many_O_each_metal_has)": "In at 2.05 Å (5 O), In at 2.06 Å (5 O), In at 2.14 Å (5 O)", "from_the_defect_Å": 2.54, "in_the_perfect_film": "Zn at 2.05 Å (5 O), In at 2.12 Å (6 O), In at 2.14 Å (5 O), In at 2.38 Å (5 O)", "moved_from_there_Å": 2.01, "in_the_perfect_film_in_r²SCAN": {"C_Q_MHz": 2.18, "η": 0.71}, "C_Q_MHz": {"r²SCAN": 3.07, "LAK": 2.77, "HSE06": 3.23}, "η": {"r²SCAN": 0.27, "LAK": 0.23, "HSE06": 0.31}}, {"nucleus": "⁶⁷Zn of atom 53", "is": "the nearest metal to an H on metal", "neighbours": "O at 1.93, 2.03, 2.31 and 2.31 Å; H at 1.61 Å; nearest metal In at 3.16 Å", "from_the_defect_Å": 1.61, "in_the_perfect_film": "O at 1.97, 2.04, 2.05, 2.26 and 2.26 Å; nearest metal In at 3.15 Å", "moved_from_there_Å": 0.21, "in_the_perfect_film_in_r²SCAN": {"C_Q_MHz": 13.4, "η": 0.89}, "C_Q_MHz": {"r²SCAN": 25.6, "LAK": 26.3, "HSE06": 26.4}, "η": {"r²SCAN": 0.23, "LAK": 0.26, "HSE06": 0.23}}, {"nucleus": "¹¹⁵In of atom 0", "is": "a metal with a share of the trapped electrons", "neighbours": "O at 2.13, 2.17 and 2.25 Å; nearest metal In at 2.95 Å", "from_the_defect_Å": 1.88, "in_the_perfect_film": "O at 2.06, 2.12, 2.14, 2.20 and 2.38 Å; nearest metal In at 3.20 Å", "moved_from_there_Å": 0.32, "s_electrons_gained_in_r²SCAN": 0.18, "in_the_perfect_film_in_r²SCAN": {"C_Q_MHz": 100, "η": 0.58}, "C_Q_MHz": {"r²SCAN": -220, "LAK": -237, "HSE06": -237}, "η": {"r²SCAN": 0.63, "LAK": 0.58, "HSE06": 0.62}}], "other_atoms_within_4_Å": {"columns": "the atom (and its neighbours), its distance from the defect in Å, C_Q in MHz in the perfect film in r²SCAN, the same here in r²SCAN, LAK and HSE06, and η here in r²SCAN", "rows": ["In 6 (5 O and 1 H, was 5 O) 2.05 -232 269 265 281 0.43", "In 4 (5 O, was 6 O) 2.16 272 -344 -341 -367 0.52", "In 24 (5 O, was 6 O) 2.18 116 193 192 204 0.60", "In 21 (4 O, was 5 O) 2.38 202 167 167 177 0.84", "O 147 (In2Zn) 2.38 4.49 5.06 4.72 5.34 0.69", "O 100 (In2Zn2) 2.49 3.12 2.88 2.71 3.06 0.96", "O 92 (In3Zn) 2.56 -3.55 -3.10 -2.88 -3.41 0.91", "Zn 63 (5 O) 2.59 -11.0 14.1 14.4 14.2 0.68", "O 118 (In2Zn2) 2.62 2.43 2.94 2.69 3.15 0.80", "O 152 (InZn2, was In2Zn2) 2.71 2.54 3.84 3.59 4.01 0.84", "O 156 (InGaZn) 2.75 3.56 4.81 4.40 5.06 0.44", "O 112 (In3Ga) 2.76 2.01 2.05 1.84 2.15 0.56", "O 86 (In2Zn2) 2.87 -2.63 -2.42 -2.34 -2.51 0.91", "Zn 48 (4 O) 2.92 19.8 17.6 18.0 18.0 0.84", "O 154 (In2Zn2) 3.08 3.12 3.07 2.92 3.13 0.54", "O 119 (In3Zn) 3.11 2.10 2.24 2.19 2.34 0.51", "O 145 (In2Ga) 3.18 4.06 4.00 3.58 4.30 0.73", "O 144 (In2Ga) 3.28 4.90 5.18 4.84 5.42 0.21", "O 109 (In3Zn) 3.39 -0.72 0.78 0.76 0.79 0.36", "O 91 (In3) 3.57 5.24 3.35 3.02 3.55 0.88", "In 2 (5 O) 3.67 -103 -78 -79 -82 0.06", "O 73 (In2Ga2) 3.68 1.95 1.71 1.59 1.81 0.16", "In 8 (6 O) 3.71 -162 63 62 66 0.47", "O 146 (In3Zn) 3.73 2.61 -1.71 -1.62 -1.85 0.52", "Ga 41 (5 O) 3.75 7.4 22.0 22.3 22.7 0.32", "O 114 (In4) 3.80 2.18 1.76 1.63 1.83 0.36", "In 23 (6 O) 3.94 -150 -216 -213 -228 0.46", "In 31 (6 O) 3.96 211 222 220 232 0.76", "Zn 67 (4 O) 4.00 -14.1 -17.8 -18.1 -18.7 0.93"]}, "run_times": ["r²SCAN ground state, with core levels and field gradients, in VASP, 2 runs (168 atoms): 431 to 857 s each on 16 vCPUs (AMD EPYC, Intel Xeon).", "LAK ground state, with core levels and field gradients, in VASP (168 atoms): 1,005 s on 16 vCPUs (AMD EPYC).", "HSE06 ground state, with core levels and field gradients, in VASP (168 atoms): 3,086 s on 16 vCPUs (AMD EPYC)."]}